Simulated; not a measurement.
{"material": "amorphous Hf₀.₇Al₀.₃O₁.₈₅ on monolayer MoS₂", "family": "amorphous insulators on monolayer channels", "design": {"channel": "MoS2", "host": "Hf", "guest": "Al", "share": 0.3, "nitrogen": 0}, "what": "one cell of amorphous Hf₀.₇Al₀.₃O₁.₈₅", "formula": "Al12Hf28O74", "method": "Quenched from the melt with the learned potential PET-MAD, which also gave the vibrations, and relaxed with its cell in r²SCAN (our DFT code). The gap with vibrations is from one snapshot, so its difference from the gap at rest is noisy. A gap is at Γ. It passes over one filled level for every 20 anions, and up to as many empty ones that are spread over fewer than ten atoms. The optical permittivity is from r²SCAN in VASP.", "check_against_measurements": {"summary": "This method failed its check, against 20 barriers for holes by photoemission on MoS₂ and WS₂ of one or more layers. A change of insulator was 1.31 eV off (root mean square), where 0.5 was allowed and predicting no change gives 1.28. The values were 1.0 eV off, and the worst, one each of TiO₂ and ZnO, 2.5 eV. Three changes of channel on silica were 0.95 eV off, against 0.57. Six conduction edges by internal photoemission were from 0.4 eV too low to 1.4 eV too high. These figures are from before hydrogen was tethered to the anions in the melt. The channel's gap, which the barrier for electrons subtracts, is unchecked, as are the density, the permittivity and the bonds.", "properties": {}}, "caveats": ["By our own rule, a cell is partly crystallised if its cations' strongest Bragg peak is over half a perfect crystal's. Glassy ones have 0.15 to 0.4 of it, and some lie between.", "The hybrid's gaps of these glasses can miss those of real films by about 2 eV either way. Silica's is 9.9 eV against a measured 8.9 (Afanas'ev and Stesmans, 2000)."], "quench_ps": 13.8, "partly_crystallised": false, "density_g_cm3": 7.593, "optical_permittivity_zz": 3.783, "gap_ev": {"r2scan": 4.61, "hse06": 5.711, "dielectric_dependent_pbe0": 6.606, "dielectric_dependent_pbe0_with_vibrations": 6.78}, "cations": {"Al": {"anions_around": 4.833, "median_bond_angstrom": 1.833}, "Hf": {"anions_around": 6.25, "median_bond_angstrom": 2.104}}, "largest_force_left_ev_angstrom": 0.024, "structure_from_learned_potential": {"lattice_angstrom": [[11.251, 0.0, 0.0], [0.0, 11.251, 0.0], [0.0, 0.0, 11.251]], "sites_fractional": [["O", 0.8889, 0.7325, 0.7417], ["O", 0.8011, 0.6511, 0.2578], ["O", 0.5413, 0.6886, 0.4479], ["O", 0.7745, 0.724, 0.9591], ["Hf", 0.4256, 0.987, 0.5782], ["Hf", 0.7316, 0.3502, 0.7419], ["Al", 0.8, 0.8886, 0.9655], ["Hf", 0.4096, 0.3771, 0.8143], ["O", 0.816, 0.0458, 0.0176], ["O", 0.4403, 0.5731, 0.6432], ["O", 0.176, 0.6656, 0.0597], ["Hf", 0.1708, 0.7864, 0.1897], ["O", 0.034, 0.1973, 0.1747], ["O", 0.922, 0.6191, 0.4786], ["O", 0.5617, 0.7908, 0.2532], ["Hf", 0.8457, 0.1165, 0.8579], ["Al", 0.934, 0.6927, 0.9003], ["O", 0.0835, 0.1962, 0.6086], ["O", 0.1377, 0.7607, 0.6189], ["Al", 0.0396, 0.5386, 0.138], ["O", 0.5576, 0.4491, 0.9018], ["Hf", 0.2083, 0.1311, 0.2238], ["O", 0.5596, 0.9471, 0.4651], ["Hf", 0.5286, 0.0915, 0.8444], ["O", 0.1205, 0.4417, 0.016], ["O", 0.0962, 0.833, 0.35], ["Hf", 0.4633, 0.9235, 0.1434], ["O", 0.9789, 0.4518, 0.6439], ["O", 0.9593, 0.8443, 0.9566], ["O", 0.755, 0.1645, 0.2139], ["O", 0.7079, 0.7815, 0.561], ["O", 0.3424, 0.7766, 0.2285], ["O", 0.4254, 0.9493, 0.7635], ["Hf", 0.8525, 0.4425, 0.4981], ["O", 0.3231, 0.8391, 0.5217], ["O", 0.0279, 0.0896, 0.9284], ["O", 0.0268, 0.6728, 0.2297], ["O", 0.5929, 0.0205, 0.2382], ["O", 0.1543, 0.0708, 0.394], ["Hf", 0.6816, 0.7161, 0.1398], ["Hf", 0.072, 0.2641, 0.9947], ["Hf", 0.6954, 0.0652, 0.3792], ["O", 0.882, 0.2453, 0.7396], ["Hf", 0.8988, 0.1717, 0.5636], ["O", 0.3026, 0.716, 0.8014], ["O", 0.353, 0.4612, 0.9892], ["O", 0.9567, 0.0299, 0.7107], ["O", 0.5325, 0.3117, 0.1648], ["Hf", 0.3013, 0.6677, 0.5951], ["O", 0.7641, 0.2951, 0.5675], ["Hf", 0.2725, 0.4325, 0.3694], ["Hf", 0.1188, 0.0891, 0.7589], ["Hf", 0.6552, 0.6026, 0.8921], ["O", 0.334, 0.3028, 0.6586], ["O", 0.1546, 0.456, 0.2337], ["O", 0.2486, 0.4604, 0.7886], ["O", 0.532, 0.1146, 0.6561], ["Hf", 0.0115, 0.6348, 0.646], ["Al", 0.4795, 0.2742, 0.3038], ["O", 0.0647, 0.6278, 0.8247], ["Hf", 0.4453, 0.647, 0.2996], ["Hf", 0.5198, 0.4644, 0.0879], ["O", 0.8973, 0.296, 0.9719], ["Al", 0.077, 0.9455, 0.9752], ["O", 0.8721, 0.1177, 0.3912], ["O", 0.1863, 0.9427, 0.859], ["O", 0.9588, 0.312, 0.4391], ["Hf", 0.1405, 0.9001, 0.506], ["O", 0.7053, 0.8833, 0.0941], ["O", 0.1971, 0.3251, 0.4839], ["O", 0.5514, 0.6553, 0.0303], ["Hf", 0.4845, 0.2645, 0.5595], ["Al", 0.6889, 0.055, 0.1143], ["O", 0.2333, 0.2507, 0.0798], ["O", 0.4162, 0.2152, 0.8765], ["Al", 0.2547, 0.4098, 0.1092], ["O", 0.3166, 0.2614, 0.2888], ["O", 0.7917, 0.4819, 0.8527], ["O", 0.957, 0.8614, 0.5245], ["O", 0.367, 0.134, 0.4949], ["Hf", 0.2194, 0.5926, 0.9042], ["Al", 0.6336, 0.8169, 0.4148], ["Hf", 0.9207, 0.756, 0.3618], ["Al", 0.7633, 0.4989, 0.2272], ["Al", 0.2107, 0.1644, 0.5076], ["Hf", 0.1517, 0.3731, 0.6597], ["O", 0.5603, 0.0429, 0.0143], ["O", 0.5555, 0.3547, 0.6967], ["O", 0.9407, 0.5802, 0.0133], ["O", 0.7682, 0.0397, 0.5679], ["Al", 0.8545, 0.446, 0.0018], ["O", 0.5943, 0.5573, 0.2366], ["O", 0.717, 0.4932, 0.0724], ["Hf", 0.6041, 0.6319, 0.6085], ["O", 0.6819, 0.1961, 0.8412], ["O", 0.7727, 0.8702, 0.3525], ["O", 0.2206, 0.0251, 0.6205], ["O", 0.1309, 0.9452, 0.1194], ["O", 0.603, 0.7029, 0.7661], ["Al", 0.3282, 0.8636, 0.8557], ["O", 0.5781, 0.2, 0.4063], ["O", 0.7648, 0.949, 0.8187], ["O", 0.1732, 0.5429, 0.5888], ["O", 0.3436, 0.0269, 0.2074], ["Hf", 0.8952, 0.2575, 0.2718], ["O", 0.3728, 0.4966, 0.2074], ["O", 0.7684, 0.4024, 0.3454], ["Hf", 0.8233, 0.8873, 0.6494], ["O", 0.7276, 0.5084, 0.6202], ["O", 0.3144, 0.6041, 0.418], ["O", 0.4467, 0.384, 0.4211], ["O", 0.1362, 0.2578, 0.8207], ["O", 0.3828, 0.8694, 0.9983], ["O", 0.9108, 0.4313, 0.1724]]}, "structure_after_r2scan": {"lattice_angstrom": [[11.268, -0.013, 0.005], [-0.013, 11.126, -0.024], [0.005, -0.024, 11.349]], "sites_fractional": [["O", 0.8887, 0.7329, 0.7412], ["O", 0.8008, 0.6499, 0.2611], ["O", 0.5444, 0.6848, 0.4472], ["O", 0.7734, 0.7254, 0.9582], ["Hf", 0.4264, 0.9881, 0.579], ["Hf", 0.7338, 0.3521, 0.7391], ["Al", 0.8001, 0.8903, 0.9661], ["Hf", 0.4097, 0.3769, 0.8144], ["O", 0.8126, 0.0503, 0.0146], ["O", 0.4403, 0.575, 0.6428], ["O", 0.1724, 0.6655, 0.0603], ["Hf", 0.1709, 0.7872, 0.1902], ["O", 0.0329, 0.196, 0.1743], ["O", 0.9248, 0.6207, 0.4785], ["O", 0.5623, 0.7902, 0.254], ["Hf", 0.8456, 0.1186, 0.8572], ["Al", 0.932, 0.6926, 0.8984], ["O", 0.0839, 0.1955, 0.6092], ["O", 0.1376, 0.7621, 0.6196], ["Al", 0.0389, 0.5409, 0.1349], ["O", 0.5552, 0.4501, 0.9038], ["Hf", 0.206, 0.1303, 0.2245], ["O", 0.5587, 0.9468, 0.4647], ["Hf", 0.532, 0.0897, 0.8434], ["O", 0.12, 0.442, 0.0158], ["O", 0.0996, 0.8313, 0.3516], ["Hf", 0.4603, 0.9213, 0.1434], ["O", 0.9781, 0.4513, 0.6423], ["O", 0.9587, 0.8454, 0.9547], ["O", 0.7562, 0.162, 0.2145], ["O", 0.7078, 0.7822, 0.5613], ["O", 0.3425, 0.7729, 0.2276], ["O", 0.4264, 0.9485, 0.7638], ["Hf", 0.855, 0.4433, 0.4958], ["O", 0.3242, 0.839, 0.5218], ["O", 0.0279, 0.089, 0.9276], ["O", 0.0247, 0.6748, 0.2285], ["O", 0.589, 0.0221, 0.2359], ["O", 0.1549, 0.0722, 0.3947], ["Hf", 0.6839, 0.7166, 0.1428], ["Hf", 0.0719, 0.2632, 0.9954], ["Hf", 0.6944, 0.064, 0.3769], ["O", 0.8824, 0.2464, 0.7381], ["Hf", 0.8991, 0.1709, 0.5632], ["O", 0.3018, 0.7156, 0.8017], ["O", 0.3519, 0.4613, 0.99], ["O", 0.9562, 0.029, 0.7109], ["O", 0.5322, 0.3084, 0.166], ["Hf", 0.3011, 0.6679, 0.5948], ["O", 0.766, 0.2959, 0.5661], ["Hf", 0.2705, 0.431, 0.3683], ["Hf", 0.1184, 0.0882, 0.7589], ["Hf", 0.6518, 0.6051, 0.8939], ["O", 0.3345, 0.3027, 0.659], ["O", 0.1541, 0.4574, 0.2322], ["O", 0.2484, 0.4603, 0.79], ["O", 0.5325, 0.1166, 0.656], ["Hf", 0.012, 0.6354, 0.647], ["Al", 0.4793, 0.2726, 0.305], ["O", 0.0636, 0.6278, 0.8245], ["Hf", 0.4465, 0.6448, 0.3009], ["Hf", 0.5192, 0.4616, 0.0884], ["O", 0.8981, 0.2964, 0.9691], ["Al", 0.0779, 0.945, 0.9746], ["O", 0.8706, 0.1173, 0.3916], ["O", 0.1873, 0.9428, 0.8597], ["O", 0.9613, 0.3122, 0.4377], ["Hf", 0.1411, 0.9006, 0.506], ["O", 0.7151, 0.8847, 0.1005], ["O", 0.1982, 0.3254, 0.4857], ["O", 0.5526, 0.6566, 0.0348], ["Hf", 0.4852, 0.2674, 0.5597], ["Al", 0.6878, 0.0543, 0.1143], ["O", 0.2322, 0.2503, 0.0814], ["O", 0.4186, 0.2135, 0.8752], ["Al", 0.2537, 0.4113, 0.1089], ["O", 0.3167, 0.2599, 0.2895], ["O", 0.7892, 0.4839, 0.8535], ["O", 0.9577, 0.8645, 0.5239], ["O", 0.3683, 0.1344, 0.4944], ["Hf", 0.2174, 0.593, 0.9043], ["Al", 0.6337, 0.8155, 0.4165], ["Hf", 0.9217, 0.7574, 0.3624], ["Al", 0.7619, 0.4967, 0.227], ["Al", 0.2122, 0.1642, 0.5091], ["Hf", 0.152, 0.3729, 0.6608], ["O", 0.5616, 0.0371, 0.0118], ["O", 0.5563, 0.3587, 0.6964], ["O", 0.9397, 0.5813, 0.0119], ["O", 0.7682, 0.0401, 0.5685], ["Al", 0.8534, 0.4465, 0.0013], ["O", 0.5955, 0.5539, 0.2369], ["O", 0.7165, 0.4917, 0.0731], ["Hf", 0.6051, 0.6321, 0.6089], ["O", 0.6823, 0.1984, 0.8388], ["O", 0.7711, 0.8707, 0.3541], ["O", 0.2222, 0.0267, 0.6205], ["O", 0.1282, 0.9457, 0.119], ["O", 0.6034, 0.7029, 0.766], ["Al", 0.3288, 0.864, 0.8559], ["O", 0.5784, 0.2008, 0.4073], ["O", 0.7635, 0.9487, 0.8186], ["O", 0.1729, 0.5429, 0.5916], ["O", 0.3389, 0.0231, 0.2059], ["Hf", 0.896, 0.2566, 0.2728], ["O", 0.3728, 0.4955, 0.2065], ["O", 0.771, 0.4003, 0.3445], ["Hf", 0.8235, 0.8885, 0.6502], ["O", 0.7299, 0.5103, 0.6177], ["O", 0.3147, 0.6028, 0.4188], ["O", 0.4458, 0.3853, 0.4195], ["O", 0.1359, 0.2574, 0.8215], ["O", 0.38, 0.8674, 0.9985], ["O", 0.91, 0.4309, 0.1701]]}, "run_times": ["r²SCAN and HSE06 on the channel in our DFT code, 2 runs (3 to 12 atoms): 8 to 30 s each on 16 vCPUs (AMD EPYC, Intel Xeon).", "melt, quench and vibrations of the glass with PET-MAD, 6 runs (114 atoms): 2,317 to 2,909 s each on 4 vCPUs (AMD EPYC).", "r²SCAN relaxation of the glass in our DFT code, 6 runs (114 atoms): 196 to 564 s each on 16 vCPUs (AMD EPYC, Intel Xeon).", "levels of the glass in our DFT code, once with HSE06 and twice with dielectric-dependent PBE0, 6 runs (114 atoms): 466 to 752 s each on 16 vCPUs (AMD EPYC).", "melt and quench of the film with PET-MAD, 16 runs (126 atoms): 945 to 2,497 s each on 4 vCPUs (AMD EPYC, Intel Xeon).", "relaxation of the sheet on the film with PET-MAD and D3, 16 runs (162 atoms): 515 to 1,182 s each on 4 vCPUs (AMD EPYC).", "r²SCAN+rVV10 relaxation of the stack in our DFT code, 16 runs (162 atoms): 81 to 171 s each on 16 vCPUs (AMD EPYC, Intel Xeon)."]}